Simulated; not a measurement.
{"formula": "Ta3Sn", "space_group": "P4/mmm", "property": "Bader charges", "method": {"name": "r²SCAN, with Bader's analysis of the density", "program": "our DFT code", "known_error": "In our tests on over 100 crystals, our DFT code's and VASP's mean charges of an element differed by 0.01 e in the median, and by about 0.3 e at most, in perchlorates, where our DFT code's match a calculation with all the electrons."}, "notes": ["A Bader charge is not an oxidation state: in a salt it's usually smaller, and in an alloy it also counts how the atoms share the space.", "Our own script averages the atoms' charges, and gives any maximum of the density on a bond between two like atoms of a non-metal or metalloid to those atoms.", "Electrons between the atoms, as in an electride, count as an atom's unless the density has a maximum there.", "The values leave out spin–orbit coupling.", "The remaining notes are on the crystal's structure and ground state.", "r²SCAN puts grey tin, the reference for Sn, about 0.1 eV per atom too far below white tin, the metal (against the real difference in Mehl et al., arXiv:2010.07168). So a metal's formation energy can be about 0.1 eV too high for each Sn atom, as our fit to measured intermetallics also finds, with a wide scatter. That changes its energy above the hull only where elemental Sn is a competing phase."], "structure": {"cell": {"a": 4.444, "c": 3.753}, "sites": [["Ta", "1a", 0, 0, 0], ["Ta", "2e", 0, 0.5, 0.5], ["Sn", "1c", 0.5, 0.5, 0]], "relaxed_in": "r²SCAN", "starting_structure": "a calculated one from the Alexandria database"}, "values": {"mean_charges_e": {"Ta": 0.26, "Sn": -0.78}, "mean_basin_volumes_Å3": {"Ta": 17.7, "Sn": 21.0}}, "ground_state": {"method": "r²SCAN", "program": "our DFT code", "energy_above_hull_meV_per_atom": 59, "magnetic_order": "none"}, "notes_on_the_results": {"notes": ["The remaining notes are on the crystal's structure and ground state.", "Another structure of this formula, a measured one (COD 4123983) in space group Pm-3n, lies 59 meV per atom below the crystal."]}, "run_times": {"this_property": ["Our DFT code, r²SCAN single point with Bader charges (4 atoms, 2,816 k-points): 40 s on 4 vCPUs (Intel Xeon)."]}}